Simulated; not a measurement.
{"formula": "RbScCr2O8", "space_group": "P-3m1", "property": "electronic permittivity and Born charges", "method": {"name": "HSE06 perturbation theory, with the ions held, on the structure from r²SCAN", "program": "dft", "known_error": "In our tests of HSE06 on 19 crystals without moments, the electronic permittivity was typically 2% from the measured one, and at worst 35% too low."}, "notes": ["The indices and the reflectance, at normal incidence, hold well below the gap and above the vibrations, and the polarisability is by Clausius and Mossotti's relation. A single permittivity is a mean over directions, and the single index and the reflectance follow from the mean electronic permittivity. The principal indices are listed lowest first, and the birefringence is their spread.", "Tensors have x along a and y in the plane of a and b, and a Born tensor is that of the atom at its site's listed position, with a row for each direction of the field. An element's sites are numbered in the structure's order.", "The structure's stability wasn't tested in HSE06.", "The remaining notes are on the crystal's structure and ground state.", "In a chromate or an alkali metal's vanadate, the gap in r²SCAN can be too wide, as four were by 15 to 23% in our tests."], "values": {"electronic_permittivity": 3.1, "refractive_index": 1.76, "principal_refractive_indices": [1.69, 1.794, 1.794], "birefringence": 0.104, "reflectance_below_the_gap": 0.076, "electronic_polarisability_Å3_per_formula_unit": 20.2, "electronic_permittivity_tensor": [[3.22, 0, 0], [0, 3.22, 0], [0, 0, 2.86]], "born_charges_e": [{"site": "Rb", "mean": 1.28, "tensor": [[1.27, 0, 0], [0, 1.27, 0], [0, 0, 1.29]]}, {"site": "Sc", "mean": 5.5, "tensor": [[5.93, 0, 0], [0, 5.93, 0], [0, 0, 4.63]]}, {"site": "Cr", "mean": 3.72, "tensor": [[4.02, 0, 0], [0, 4.02, 0], [0, 0, 3.14]]}, {"site": "O1", "mean": -1.12, "tensor": [[-0.47, 0, 0], [0, -0.47, 0], [0, 0, -2.41]]}, {"site": "O2", "mean": -2.0, "tensor": [[-3.22, 1.45, 1.31], [1.45, -1.54, -0.76], [0.95, -0.55, -1.23]]}]}, "structure": {"cell": {"a": 5.569, "c": 7.638}, "sites": [["Rb", "1a", 0, 0, 0], ["Sc", "1b", 0, 0, 0.5], ["Cr", "2d", "1/3", "2/3", 0.2643], ["O", "2d", "1/3", "2/3", 0.0555], ["O", "6i", 0.1713, 0.8287, 0.3342]], "relaxed_in": "r²SCAN", "starting_structure": "a calculated one from the Materials Cloud three-dimensional crystals database, as copied in the data set Massive Atomic Diversity"}, "ground_state": {"method": "r²SCAN", "program": "dft", "energy_above_hull_meV_per_atom": 0, "magnetic_order": "none"}, "run_times": {"this_property": ["HSE06 single point (12 atoms, 36 k-points): 13 s on 16 vCPUs (Intel Xeon).", "HSE06 DFPT permittivity and Born charges with their ground state (12 atoms, 36 k-points, further k-points of its own for the field's response): 47 s on 16 vCPUs (AMD EPYC).", "Together these used 16 vCPU-minutes."]}}